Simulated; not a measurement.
{"series": "Core levels after adsorption of the compounds SiX4 on bare α-Al₂O₃(0001)", "what_changes": "the ligands", "about": "These values are gathered from the members' own records, and the series may have further members that aren't given here. A pair of members is compared in the methods that have both. The methods disagree on it if two put it in opposite orders, each by more than any stated margin, and it's otherwise too close to tell if one is within that margin. Signs are counted likewise. A percentage is null where the mean size is within the margin. Agreement between methods doesn't show that they're right.", "quantities": [{"quantity": "Si 2p3/2 binding energy from the clean face's vacuum level, in eV", "methods_and_checks": ["Plane-wave PAW DFT in VASP 6.6.1, as the difference of total energies with and without a core hole, corrected on a surface for the hole's periodic images. Each functional takes the same structure, which r²SCAN+rVV10 in our DFT code relaxed, mostly from a learned potential's proposal. Each element's binding energies are tied to one measured line, so the functionals' agreement on their size shows little, and it's their changes between members that test them. The runs have a frozen core, and on our test molecules r²SCAN's 2p shifts of Al, Si, P and S were on average 6 to 7% larger than all-electron PySCF's, by up to 0.6 eV, and some metals' were off by as large a share or more. A small shift whose initial- and final-state parts nearly cancel can be off by a larger one. A member with unlike atoms of an element gives the sort that its note names. Unless the quantity names an element, that atom can be of another element from one member to the next, as the one that binds comes first. Outside metals each face has its own zero, its vacuum level, so a change of binding energy between faces includes that of their potentials, and spectra wouldn't show it as it stands. Members can differ in their site and coverage, and their own records have the known errors."], "members": [{"member": "SiF4", "note": "2p3/2 of Si in SiF4, bonded to 4 F, and to O of the surface; its own record has a doubt; its sort is unchecked against measurements", "r²SCAN": 109.96, "HSE06": 110.02, "PBEsol": 109.63}, {"member": "SiCl4", "note": "2p3/2 of Si in SiCl4, bonded to 4 Cl; its sort is unchecked against measurements", "r²SCAN": 109.88, "HSE06": 110.0, "PBEsol": 109.58}, {"member": "Si(OEt)4", "note": "2p3/2 of Si in Si(OEt)4, bonded to 4 O; its own record has a doubt; its sort is unchecked against measurements", "r²SCAN": 108.36, "HSE06": 108.4, "PBEsol": 108.16}], "agreement": {"margin": 0.1, "all methods": {"on_each_member's_sign": {"agree": 3, "disagree": 0}, "on_each_pair's_order": {"agree": 2, "disagree": 0, "too_close_to_tell": 1}}, "HSE06 against r²SCAN": {"on_each_member's_sign": {"agree": 3, "disagree": 0}, "on_each_pair's_order": {"agree": 2, "disagree": 0, "too_close_to_tell": 1}, "mean_difference": 0.0733, "mean_absolute_difference_as_percent_of_the_mean_size": 0.1, "mean_absolute_difference_in_changes_between_members_as_percent_of_their_mean_size": 5.0}, "PBEsol against r²SCAN": {"on_each_member's_sign": {"agree": 3, "disagree": 0}, "on_each_pair's_order": {"agree": 2, "disagree": 0, "too_close_to_tell": 1}, "mean_difference": -0.277, "mean_absolute_difference_as_percent_of_the_mean_size": 0.3, "mean_absolute_difference_in_changes_between_members_as_percent_of_their_mean_size": 8.1}}}, {"quantity": "shift of the named atom's line from the free molecule's, in eV", "methods_and_checks": ["Plane-wave PAW DFT in VASP 6.6.1, as the difference of total energies with and without a core hole, corrected on a surface for the hole's periodic images. Each functional takes the same structure, which r²SCAN+rVV10 in our DFT code relaxed, mostly from a learned potential's proposal. Each element's binding energies are tied to one measured line, so the functionals' agreement on their size shows little, and it's their changes between members that test them. The runs have a frozen core, and on our test molecules r²SCAN's 2p shifts of Al, Si, P and S were on average 6 to 7% larger than all-electron PySCF's, by up to 0.6 eV, and some metals' were off by as large a share or more. A small shift whose initial- and final-state parts nearly cancel can be off by a larger one. A member with unlike atoms of an element gives the sort that its note names. Unless the quantity names an element, that atom can be of another element from one member to the next, as the one that binds comes first. Outside metals each face has its own zero, its vacuum level, so a change of binding energy between faces includes that of their potentials, and spectra wouldn't show it as it stands. Members can differ in their site and coverage, and their own records have the known errors."], "members": [{"member": "SiF4", "note": "2p3/2 of Si in SiF4, bonded to 4 F, and to O of the surface; counted from free SiF4's Si bonded to 4 F; its own record has a doubt; its sort is unchecked against measurements", "r²SCAN": -1.92, "HSE06": -1.95, "PBEsol": -1.96}, {"member": "SiCl4", "note": "2p3/2 of Si in SiCl4, bonded to 4 Cl; counted from free SiCl4's Si bonded to 4 Cl; its sort is unchecked against measurements", "r²SCAN": -0.32, "HSE06": -0.28, "PBEsol": -0.4}, {"member": "Si(OEt)4", "note": "2p3/2 of Si in Si(OEt)4, bonded to 4 O; counted from free Si(OEt)4's Si bonded to 4 O; its own record has a doubt; its sort is unchecked against measurements", "r²SCAN": 0.86, "HSE06": 0.85, "PBEsol": 0.8}], "agreement": {"margin": 0.1, "all methods": {"on_each_member's_sign": {"agree": 3, "disagree": 0}, "on_each_pair's_order": {"agree": 3, "disagree": 0}}, "HSE06 against r²SCAN": {"on_each_member's_sign": {"agree": 3, "disagree": 0}, "on_each_pair's_order": {"agree": 3, "disagree": 0}, "mean_difference": 0.0, "mean_absolute_difference_as_percent_of_the_mean_size": 2.6, "mean_absolute_difference_in_changes_between_members_as_percent_of_their_mean_size": 2.5}, "PBEsol against r²SCAN": {"on_each_member's_sign": {"agree": 3, "disagree": 0}, "on_each_pair's_order": {"agree": 3, "disagree": 0}, "mean_difference": -0.06, "mean_absolute_difference_as_percent_of_the_mean_size": 5.8, "mean_absolute_difference_in_changes_between_members_as_percent_of_their_mean_size": 1.4}}}, {"quantity": "shift from the substrate's own line, of a surface atom that the species has changed, in eV", "methods_and_checks": ["Plane-wave PAW DFT in VASP 6.6.1, as the difference of total energies with and without a core hole, corrected on a surface for the hole's periodic images. Each functional takes the same structure, which r²SCAN+rVV10 in our DFT code relaxed, mostly from a learned potential's proposal. Each element's binding energies are tied to one measured line, so the functionals' agreement on their size shows little, and it's their changes between members that test them. The runs have a frozen core, and on our test molecules r²SCAN's 2p shifts of Al, Si, P and S were on average 6 to 7% larger than all-electron PySCF's, by up to 0.6 eV, and some metals' were off by as large a share or more. A small shift whose initial- and final-state parts nearly cancel can be off by a larger one. A member with unlike atoms of an element gives the sort that its note names. Unless the quantity names an element, that atom can be of another element from one member to the next, as the one that binds comes first. Outside metals each face has its own zero, its vacuum level, so a change of binding energy between faces includes that of their potentials, and spectra wouldn't show it as it stands. Members can differ in their site and coverage, and their own records have the known errors."], "members": [{"member": "SiF4", "note": "1s of surface O bonded to 2 Al, and to Si of the species; its own record has a doubt; its sort is unchecked against measurements", "r²SCAN": 2.3, "HSE06": 2.35, "PBEsol": 2.19}, {"member": "SiCl4", "note": "2p3/2 of surface Al bonded to 3 O, and to Cl of the species; its sort is unchecked against measurements", "r²SCAN": 0.12, "HSE06": 0.19, "PBEsol": 0.19}, {"member": "Si(OEt)4", "note": "2p3/2 of surface Al bonded to 3 O, and to O of the species; its own record has a doubt; its sort is unchecked against measurements", "r²SCAN": -0.12, "HSE06": -0.06, "PBEsol": -0.02}], "agreement": {"margin": 0.1, "all methods": {"on_each_member's_sign": {"agree": 2, "disagree": 0, "too_close_to_tell": 1}, "on_each_pair's_order": {"agree": 3, "disagree": 0}}, "HSE06 against r²SCAN": {"on_each_member's_sign": {"agree": 2, "disagree": 0, "too_close_to_tell": 1}, "on_each_pair's_order": {"agree": 3, "disagree": 0}, "mean_difference": 0.06, "mean_absolute_difference_as_percent_of_the_mean_size": 7.1, "mean_absolute_difference_in_changes_between_members_as_percent_of_their_mean_size": 0.8}, "PBEsol against r²SCAN": {"on_each_member's_sign": {"agree": 2, "disagree": 0, "too_close_to_tell": 1}, "on_each_pair's_order": {"agree": 3, "disagree": 0}, "mean_difference": 0.02, "mean_absolute_difference_as_percent_of_the_mean_size": 11.0, "mean_absolute_difference_in_changes_between_members_as_percent_of_their_mean_size": 8.7}}}]}